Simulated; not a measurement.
{"formula": "PuZn3As3", "space_group": "R-3", "property": "effective masses", "method": {"name": "r²SCAN without spin–orbit coupling or phonons, as the bare bands' conductivity masses, averaged over each edge's carriers at 300 K", "program": "The DFT code and BoltzTraP2 26.3.1", "known_error": "We have no test on magnets or on bands as narrow as its electrons', whose masses depend strongly on the functional, and whose real carriers often hop as small polarons."}, "notes": ["A carrier's mass is the harmonic mean over directions.", "The distance to the next band is the least at one k-point, among the states within 0.1 eV of the edge.", "The masses are averaged over magnetic domains.", "The moments are held in their order, which a real crystal may have lost at 300 K. Another order, even of nearly the same energy, can halve or double a heavy mass.", "In reality an actinide's 5f bands are much changed by spin–orbit coupling and by correlation, which are left out, so the figures for any edge that is made of them are only a rough guide.", "The remaining notes are on the crystal's structure and ground state.", "A partly filled 5f shell has several states in r²SCAN, and a calculation can end in one that is up to 0.1 eV per atom above the lowest, with another gap and another ranking of the magnetic orders.", "The ground state's band edges weren't searched for again with spin–orbit coupling, so its gap with that may be too wide. The ground state's two gaps alone don't show whether spin–orbit coupling has inverted the bands.", "r²SCAN can choose the wrong magnetic order, or give one to a crystal that really has none."], "caution": "Some of these results are doubtful; see the notes after them.", "structure": {"cell": {"a": 7.161, "c": 20.614}, "sites": [["Pu", "6c", 0, 0, 0.1663], ["Zn", "18f", 0.002, 0.3361, 0.6219], ["As", "18f", 0.0012, 0.3318, 0.415]], "relaxed_in": "r²SCAN", "starting_structure": "a calculated one from the Alexandria database"}, "values": {"electron_mass_mₑ": 13, "electron_masses_by_direction_mₑ": {"in the ab plane": 14, "along c": 11}, "electron_density_of_states_mass_mₑ": 15, "effective_density_of_conduction_states_at_300_K_per_cm3": 1.5e+21, "distance_to_the_next_conduction_band_of_its_spin_eV": 0.0, "hole_mass_mₑ": 0.25, "hole_masses_by_direction_mₑ": {"in the ab plane": 0.2, "along c": 0.46}, "hole_density_of_states_mass_mₑ": 0.38, "effective_density_of_valence_states_at_300_K_per_cm3": 5.8e+18, "distance_to_the_next_valence_band_of_its_spin_eV": 0.49}, "ground_state": {"method": "r²SCAN", "program": "dft", "energy_above_hull_meV_per_atom": 0, "magnetic_order": "antiferromagnetic"}, "notes_on_the_results": {"notes": ["The gap of these bands, 0.11 eV, is well under HSE06's, 0.92, so a light band's mass is probably too light.", "The magnetic cell is twice as large as the crystal's primitive cell. That folds the bands, so the next band can be the same one, brought from another wavevector.", "The remaining notes are on the crystal's structure and ground state.", "The ground state's moments on plutonium are the spins alone, without the orbital moments that spin–orbit coupling brings. The real moments on plutonium, and their order, may be quite different, or they may vanish.", "In its magnetic order, a distortion strains the crystal by up to 0.3% and shifts atoms by up to 0.03 Å, which is averaged out in the structure that is given.", "In r²SCAN, a gap as narrow as this crystal's is often half the real one, or less."]}, "run_times": {"this_property": ["r²SCAN single point with band energies, 7 runs (28 atoms, 80 k-points, spin-polarised): from 4.9 min (bands at 1 k-point) to 19 min (bands at 320 k-points) on 16 vCPUs (Intel Xeon), summing to 83 min.", "BoltzTraP2, band interpolation and Boltzmann transport (28 atoms, 10 bands, 767 irreducible k-points): 31 s on 4 vCPUs (AMD EPYC).", "Together these used 22 vCPU-hours."]}}